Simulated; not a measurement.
{"material": "amorphous SiO₂/largely crystalline HfO₂ with an oxide layer of Te", "family": "dipole layers between amorphous silica and largely crystalline hafnia", "design": {"dopant": "Te", "codopant": null, "share": 50}, "added_cations_1e14_per_cm2": {"Te": 7.26}, "method": "Learned potentials made this structure. NEP89 quenched the two films, and PET-MAD relaxed them, and then, with every mass set to 25 u, melted the middle of the stack at 5000 K, held it at 3200 K for 4.5 ps, cooled it to 1400 K in 9 ps and then to 100 K, and relaxed it. r²SCAN at 500 eV (PAW, Γ point, dipole correction) then relaxed it for up to 12 steps, towards 0.12 eV/Å. Atoms tagged 0 stayed where the potentials put them, and those tagged 2 moved as one body. The undoped stacks' and crystalline oxides' values were calculated beforehand in the DFT code, with the same PAW files. A threshold shift is the vacuum step of a blank, which is the same stack with a layer of HfO₂, less this stack's.", "check_against_measurements": "This method missed its check: for six elements, differences between mean shifts were 0.32 V off, where 0.25 was allowed and predicting no change gives 0.44. That supports a large change's direction, and not its size. The other quantities are unchecked. No measured shift was compared for Te.", "limits": "There is no silicon channel, gate metal or fixed charge, and the layer was put at the interface by hand. The potentials have no explicit long-range electrostatics. PET-MAD's energies favour large dipoles more than r²SCAN's do, so it probably exaggerates differences between layers. The slab's free faces can set its gap. The melt's height is fixed by an assumed volume for each oxide, which the added thickness mostly repeats.", "note": "This is one small glass. Its step scatters from glass to glass by 0.6 to 1.2 V, depending on the layer, so only the mean of many is a prediction. A state's shares are as the DFT code divides it among the atoms, and another division would give other shares.", "zero_of_the_shifts": "The blank only adds HfO₂ to HfO₂, which should shift nothing, yet its vacuum step lies 0.26 ± 0.05 V from that of the stack with no layer, for an unknown cause. So the zero of these shifts is unsure by about that much, and those from the blank were mostly more negative than the measured ones.", "threshold_shift_of_all_cells_V": {"mean": -0.907, "standard_error": 0.072, "cells": 128, "mean_from_the_stack_with_no_layer": -0.642}, "r2SCAN": {"vacuum_step_hafnia_less_silica_eV": -1.855, "slab_gap_eV": 3.386, "highest_filled_state_shares": {"O": 0.95, "Si": 0.04, "Hf": 0.0, "Te": 0.0}, "lowest_empty_state_shares": {"O": 0.43, "Si": 0.01, "Hf": 0.06, "Te": 0.5}, "threshold_shift_V": 0.296, "largest_force_left_eV_per_angstrom": 0.166, "dopants": {"Te": {"effective_coordination_number": 3.17, "oxygen_bond_angstrom": 1.912, "share_of_its_oxygens_on_Si": 0.38, "share_of_its_oxygens_on_Hf": 0.54}}, "Si_O_Si_bridges": 43, "oxygens_on_one_Si": 11, "O_O_bonds": 0}, "structure_from_the_learned_potentials": {"cell_angstrom": [10.5, 10.5, 30.0], "elements": "O O Si O O O O Si Si O O Si O O O Si O O Si Si Si O O Si O O O Si O O Si Si O O O O O Si Si O O O Si Si O O Si O O Si O O O O O O O O O Si O Si Si O O O O Si Si O O Si O Hf O Hf O Hf Hf O O Hf Hf O O O O Hf O O O O O O O Hf O Hf O Hf O Hf O O Hf O O Hf O O O Hf O Hf O O O O O Hf O O O Hf O O O O Hf Hf O Hf Hf Hf O O O Hf O O O O O Hf O O Te O O Te Te O O Te O O O O O O Te Te O O O O Te Te", "tags": "011101000101001110010010000011001100010010101110111010100001101011110111112211121121222211222112111112122111222222221111121112121221121222211222111111111111111111111111", "positions_angstrom": [[2.293, 9.936, 7.156], [7.337, 0.256, 10.209], [8.096, 9.401, 10.685], [2.602, 5.846, 10.496], [10.026, 10.475, 7.361], [8.896, 6.677, 12.118], [7.614, 9.796, 6.053], [3.198, 8.731, 6.562], [0.568, 2.601, 8.629], [3.524, 1.502, 12.458], [9.346, 1.275, 5.264], [2.62, 2.81, 12.146], [1.461, 1.271, 8.637], [9.196, 4.045, 5.396], [6.969, 4.901, 12.416], [6.812, 6.605, 9.639], [9.713, 9.576, 10.672], [6.15, 9.936, 8.208], [1.002, 10.329, 8.056], [8.337, 5.198, 11.588], [3.392, 6.002, 7.438], [3.493, 7.612, 7.715], [1.07, 2.553, 11.792], [0.441, 7.893, 5.762], [5.853, 1.203, 6.246], [0.282, 7.858, 7.403], [1.754, 5.787, 7.505], [6.083, 5.442, 6.704], [7.513, 8.094, 9.871], [2.541, 3.603, 13.571], [0.398, 6.431, 8.214], [9.341, 2.633, 6.185], [7.93, 5.492, 10.05], [4.419, 5.332, 12.936], [2.081, 8.043, 5.49], [0.166, 2.857, 7.087], [4.703, 9.292, 6.08], [2.876, 4.444, 9.702], [6.062, 10.117, 6.592], [10.09, 9.16, 5.18], [0.812, 5.794, 12.518], [6.029, 2.026, 8.707], [3.574, 0.15, 11.555], [9.2, 10.286, 5.956], [1.147, 9.248, 9.229], [1.485, 3.814, 9.176], [0.838, 9.386, 10.79], [9.614, 5.577, 7.618], [10.494, 9.698, 13.329], [5.785, 6.017, 12.381], [9.894, 2.396, 9.753], [6.267, 6.156, 8.147], [4.611, 0.306, 10.295], [4.55, 5.86, 6.237], [1.992, 10.449, 11.246], [10.116, 6.56, 5.25], [7.469, 5.895, 5.93], [5.995, 3.833, 6.708], [8.076, 2.392, 7.165], [5.972, 0.536, 9.395], [6.76, 5.284, 17.938], [9.087, 5.544, 6.041], [9.998, 2.552, 11.38], [3.85, 4.76, 8.408], [1.32, 8.036, 11.535], [3.411, 3.459, 10.87], [5.65, 6.505, 10.819], [1.251, 6.482, 11.113], [6.465, 2.39, 7.19], [9.353, 3.991, 11.746], [0.252, 6.445, 9.807], [6.789, 7.916, 14.713], [6.02, 6.851, 20.158], [8.088, 7.699, 20.856], [4.672, 0.516, 22.81], [8.164, 1.778, 24.389], [9.436, 7.116, 17.015], [1.07, 2.167, 20.989], [4.208, 6.966, 21.02], [6.41, 2.929, 24.818], [7.324, 3.682, 16.072], [9.888, 10.073, 19.465], [9.91, 4.364, 23.287], [1.501, 0.303, 20.017], [4.671, 5.766, 22.805], [9.917, 0.487, 24.763], [1.161, 0.521, 22.806], [4.666, 7.025, 24.386], [6.623, 6.976, 16.036], [9.619, 4.413, 17.364], [9.92, 8.179, 24.816], [8.167, 8.494, 23.003], [4.669, 8.493, 22.998], [5.444, 8.895, 18.143], [4.447, 0.489, 19.754], [4.665, 1.778, 24.389], [9.076, 6.184, 20.072], [6.5, 10.088, 19.345], [8.42, 3.124, 19.132], [5.486, 6.89, 18.086], [2.277, 3.558, 17.175], [1.162, 1.779, 24.388], [9.856, 3.697, 21.239], [1.161, 3.245, 22.996], [1.163, 7.029, 24.383], [1.303, 3.634, 19.627], [9.733, 1.184, 20.705], [8.115, 2.417, 21.049], [6.421, 0.488, 24.761], [4.664, 3.24, 22.994], [2.913, 5.736, 24.748], [9.917, 9.616, 23.29], [8.16, 5.771, 22.806], [2.912, 4.359, 23.284], [8.161, 3.244, 22.998], [1.156, 5.769, 22.803], [3.188, 8.818, 21.022], [9.185, 5.538, 14.582], [6.546, 9.221, 21.179], [2.915, 4.82, 18.901], [2.978, 2.31, 21.361], [2.914, 8.176, 24.814], [9.187, 1.435, 12.221], [4.847, 2.411, 20.73], [8.149, 8.745, 19.195], [6.415, 5.736, 24.762], [4.24, 5.4, 17.253], [6.414, 8.178, 24.82], [5.562, 3.774, 17.168], [6.42, 9.611, 23.292], [8.172, 0.521, 22.808], [9.986, 4.644, 19.326], [8.24, 5.454, 16.417], [6.413, 4.363, 23.289], [8.26, 0.466, 18.494], [9.912, 2.93, 24.816], [2.914, 0.487, 24.756], [8.166, 7.026, 24.39], [2.913, 2.928, 24.814], [4.495, 3.448, 19.038], [6.359, 1.912, 17.693], [1.166, 8.496, 22.992], [9.911, 5.737, 24.758], [2.917, 9.612, 23.289], [3.215, 5.176, 20.921], [1.065, 5.979, 18.585], [1.519, 1.867, 16.785], [6.431, 3.697, 21.273], [3.661, 6.852, 19.083], [0.747, 7.326, 17.276], [8.847, 10.455, 13.51], [6.169, 7.199, 13.398], [5.941, 9.333, 14.852], [4.043, 9.521, 14.508], [4.134, 9.469, 12.553], [0.112, 1.461, 18.005], [6.585, 1.296, 20.513], [9.715, 9.018, 21.165], [7.75, 9.429, 12.288], [0.643, 8.851, 18.358], [9.998, 6.951, 13.658], [8.265, 2.136, 17.434], [8.364, 8.291, 14.512], [3.476, 7.842, 14.879], [2.826, 0.716, 17.477], [4.732, 3.636, 15.255], [3.528, 4.873, 14.58], [2.998, 9.852, 19.279]]}, "structure_after_r2SCAN": {"cell_angstrom": [10.5, 10.5, 30.0], "elements": "O O Si O O O O Si Si O O Si O O O Si O O Si Si Si O O Si O O O Si O O Si Si O O O O O Si Si O O O Si Si O O Si O O Si O O O O O O O O O Si O Si Si O O O O Si Si O O Si O Hf O Hf O Hf Hf O O Hf Hf O O O O Hf O O O O O O O Hf O Hf O Hf O Hf O O Hf O O Hf O O O Hf O Hf O O O O O Hf O O O Hf O O O O Hf Hf O Hf Hf Hf O O O Hf O O O O O Hf O O Te O O Te Te O O Te O O O O O O Te Te O O O O Te Te", "tags": "011101000101001110010010000011001100010010101110111010100001101011110111112211121121222211222112111112122111222222221111121112121221121222211222111111111111111111111111", "positions_angstrom": [[2.293, 9.936, 7.156], [7.407, 0.288, 10.135], [8.106, 9.399, 10.586], [2.704, 5.872, 10.404], [10.026, 10.475, 7.361], [9.048, 6.687, 12.01], [7.614, 9.796, 6.053], [3.198, 8.731, 6.562], [0.568, 2.601, 8.629], [3.598, 1.504, 12.481], [9.346, 1.275, 5.264], [2.675, 2.795, 12.164], [1.461, 1.271, 8.637], [9.196, 4.045, 5.396], [7.069, 4.945, 12.404], [6.818, 6.599, 9.624], [9.694, 9.509, 10.532], [6.15, 9.936, 8.208], [1.002, 10.329, 8.056], [8.412, 5.225, 11.536], [3.392, 6.002, 7.438], [3.493, 7.612, 7.715], [1.111, 2.525, 11.843], [0.441, 7.893, 5.762], [5.853, 1.203, 6.246], [0.282, 7.858, 7.403], [1.754, 5.787, 7.505], [6.083, 5.442, 6.704], [7.48, 8.096, 9.821], [2.668, 3.587, 13.6], [0.398, 6.431, 8.214], [9.341, 2.633, 6.185], [7.95, 5.494, 10.01], [4.51, 5.409, 12.977], [2.081, 8.043, 5.49], [0.166, 2.857, 7.087], [4.703, 9.292, 6.08], [2.899, 4.422, 9.692], [6.062, 10.117, 6.592], [10.09, 9.16, 5.18], [0.962, 5.693, 12.396], [6.029, 2.026, 8.707], [3.685, 0.132, 11.598], [9.2, 10.286, 5.956], [1.158, 9.318, 9.295], [1.493, 3.806, 9.194], [0.834, 9.426, 10.912], [9.614, 5.577, 7.618], [10.703, 9.756, 12.748], [5.872, 6.045, 12.378], [9.907, 2.4, 9.75], [6.267, 6.156, 8.147], [4.709, 0.305, 10.34], [4.55, 5.86, 6.237], [2.149, 10.388, 11.245], [10.116, 6.56, 5.25], [7.469, 5.895, 5.93], [5.995, 3.833, 6.708], [8.076, 2.392, 7.165], [6.008, 0.544, 9.388], [7.229, 5.273, 17.713], [9.087, 5.544, 6.041], [10.055, 2.583, 11.36], [3.85, 4.76, 8.408], [1.38, 7.988, 11.489], [3.428, 3.464, 10.883], [5.681, 6.506, 10.82], [1.355, 6.467, 11.022], [6.465, 2.39, 7.19], [9.426, 4.02, 11.703], [0.282, 6.402, 9.795], [7.126, 7.97, 14.552], [6.562, 6.878, 19.868], [8.692, 7.735, 20.51], [5.275, 0.531, 22.465], [8.767, 1.793, 24.044], [10.072, 7.116, 16.583], [1.667, 2.154, 20.663], [4.776, 6.995, 20.723], [7.013, 2.944, 24.473], [7.818, 3.709, 15.855], [10.48, 10.094, 19.092], [10.513, 4.379, 22.942], [2.094, 0.314, 19.663], [5.274, 5.781, 22.46], [10.52, 0.502, 24.418], [1.764, 0.536, 22.461], [5.269, 7.04, 24.041], [7.084, 7.041, 15.893], [10.148, 4.438, 17.063], [10.523, 8.194, 24.471], [8.77, 8.509, 22.658], [5.272, 8.508, 22.653], [5.967, 8.913, 17.893], [5.028, 0.508, 19.428], [5.268, 1.793, 24.044], [9.615, 6.19, 19.678], [7.086, 10.119, 19.004], [8.988, 3.111, 18.793], [5.989, 6.909, 17.813], [2.786, 3.58, 16.771], [1.765, 1.794, 24.043], [10.45, 3.708, 20.899], [1.764, 3.26, 22.652], [1.766, 7.044, 24.038], [1.885, 3.603, 19.27], [10.324, 1.188, 20.358], [8.705, 2.415, 20.717], [7.024, 0.503, 24.416], [5.267, 3.255, 22.649], [3.516, 5.751, 24.404], [10.52, 9.631, 22.945], [8.763, 5.786, 22.461], [3.516, 4.374, 22.939], [8.764, 3.26, 22.654], [1.758, 5.784, 22.458], [3.785, 8.881, 20.697], [9.426, 5.466, 14.348], [7.149, 9.235, 20.838], [3.459, 4.824, 18.639], [3.566, 2.301, 21.06], [3.517, 8.191, 24.47], [9.186, 1.478, 12.163], [5.432, 2.407, 20.435], [8.727, 8.75, 18.836], [7.018, 5.751, 24.417], [4.735, 5.396, 16.977], [7.017, 8.193, 24.475], [6.056, 3.742, 16.896], [7.023, 9.626, 22.947], [8.775, 0.536, 22.463], [10.562, 4.647, 19.002], [8.715, 5.504, 16.251], [7.016, 4.378, 22.944], [8.843, 0.484, 18.149], [10.515, 2.945, 24.471], [3.517, 0.502, 24.412], [8.769, 7.041, 24.045], [3.516, 2.943, 24.469], [5.012, 3.427, 18.742], [6.9, 1.877, 17.396], [1.769, 8.511, 22.647], [10.514, 5.752, 24.414], [3.52, 9.627, 22.944], [3.789, 5.162, 20.635], [1.622, 5.985, 18.275], [2.086, 1.843, 16.426], [7.022, 3.701, 20.932], [4.171, 6.874, 18.817], [1.372, 7.313, 16.926], [9.063, 10.41, 13.292], [6.331, 7.246, 13.353], [6.383, 9.429, 14.753], [4.496, 9.807, 14.566], [4.319, 9.525, 12.65], [0.702, 1.424, 17.633], [7.176, 1.296, 20.207], [10.32, 9.023, 20.801], [7.785, 9.502, 12.211], [1.194, 8.835, 17.976], [10.25, 6.878, 13.473], [8.788, 2.154, 17.098], [8.703, 8.293, 14.272], [3.816, 8.259, 15.18], [3.435, 0.794, 17.157], [5.099, 3.571, 15.052], [3.743, 4.768, 14.628], [3.601, 9.861, 18.958]]}, "run_times": ["melt and quench of 2 cells with the learned potential PET-MAD, 64 runs (168 atoms): 2,813 to 6,024 s each on 4 vCPUs (AMD EPYC, Intel Xeon).", "r²SCAN relaxation, 128 runs (168 atoms): 122 to 810 s each on 16 vCPUs (AMD EPYC, Intel Xeon).", "HSE06 single point, 4 runs (168 atoms): 427 to 714 s each on 16 vCPUs (AMD EPYC, Intel Xeon)."]}